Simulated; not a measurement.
{"formula": "Sr9Cu2Zn4O14", "space_group": "C2/m", "property": "point defect", "of": {"defect": "Li on Zn's site", "site": ["Zn", "4i", 0.3899, 0, 0.7972]}, "method": {"name": "HSE06 supercell at one k-point, with the atoms held where r²SCAN left them after a search in PBEsol, and corrected for its size", "program": "VASP 6.6.1, with our DFT code for the band gap and the permittivities, and pydefect 0.10.1 for the correction", "known_error": "Only two deep acceptors' levels were checked, which were 0.06 and 0.13 eV deeper than measured; it binds localised holes less deeply than our study in r²SCAN, by up to 2 eV in the widest gaps."}, "notes": ["Charges from +1 to −1 were calculated, in a supercell of 87 atoms whose images lie 10.8 Å apart. There, at one mean-value k-point, away from Γ, VASP relaxed eleven defect structures with PBEsol, and then, with r²SCAN, the best at each charge that the defect held. A relaxation stops, often at its first step in the second functional, once it is predicted to gain under 4 meV more in the first or 8 meV in the second, and that gain is counted. One that runs out of steps may have up to 50 meV left. The size correction (after Kumagai and Oba) uses a static permittivity of 12.0 to 13.2 by axis. Of two sites it is on the one that is lowest at a charge of −1, by 0.16 eV in PBEsol. Its other charges were started only there, and on another site its levels may differ.", "Only the nearest neighbours are listed, so longer bonds may be left out.", "The remaining notes are on the crystal's structure and ground state.", "r²SCAN binds monovalent Cu in oxides too weakly against divalent Cu and the metal, by about 0.1 eV for each Cu atom in our test against measurement. So it makes Cu₂O unstable against CuO and Cu, though the real one is stable.", "r²SCAN puts Cu's and Ag's filled d levels too high, so such a compound's gap is typically 0.8 to 1.5 eV too narrow, and can close."], "caution": "Some of these results are doubtful; see the notes after them.", "structure": {"cell": {"a": 22.109, "b": 3.614, "c": 11.298, "beta": 98.62}, "sites": [["Sr", "2a", 0, 0, 0], ["Sr", "4i", 0.0096, 0, 0.3087], ["Sr", "4i", 0.1866, 0, 0.3977], ["Sr", "4i", 0.1862, 0, 0.7251], ["Sr", "4i", 0.1934, 0, 0.0703], ["Cu", "4i", 0.3933, 0, 0.1238], ["Zn", "4i", 0.3899, 0, 0.7972], ["Zn", "4i", 0.3975, 0, 0.4616], ["O", "4i", 0.0811, 0, 0.5906], ["O", "4i", 0.0936, 0, 0.1437], ["O", "4i", 0.2974, 0, 0.7689], ["O", "4i", 0.3033, 0, 0.4297], ["O", "4i", 0.3095, 0, 0.0986], ["O", "4i", 0.4114, 0, 0.6355], ["O", "4i", 0.4748, 0, 0.1497]], "relaxed_in": "r²SCAN", "starting_structure": "a measured one from the Crystallography Open Database"}, "values": {"host_band_gap_eV": 3.63, "stable_charges": [0, -1], "further_charges_may_be_stable": true, "transition_levels": [{"charges": "0/-1", "above_valence_band_eV": null, "below_conduction_band_eV": null}]}, "ground_state": {"method": "r²SCAN", "program": "our DFT code", "energy_above_hull_meV_per_atom": 2, "magnetic_order": "none"}, "notes_on_the_results": {"notes": ["VASP then ran HSE06 on two of the defect's structures and on the perfect cell, with the atoms held. Those are the states that were stable in r²SCAN or might become so, and the hybrid hasn't tested any other charge. The valence-band top is the perfect cell's highest level, moved by r²SCAN's step from its k-point to the true top, and the gap of 3.6 eV is HSE06's by our DFT code.", "As the Fermi level rises through the gap, the defect's charge goes from 0 to −1. (0/−1) isn't settled: at a charge of 0, the study in r²SCAN, with self-interaction taken out, traps its hole, and the hybrid binds it less than that study does, and by under 0.6 eV if at all, on a structure from that study. It isn't known whether the defect can turn positive.", "Counting from the valence-band top, the study from r²SCAN's energies, in the same gap, has (0/−1) at 0.88 eV. That study's energy at a charge of 0 isn't plain r²SCAN's, whose self-interaction tends to spread a carrier. The trapped hole's energy is taken from its orbital, as calculated in the same structure without that carrier.", "At a charge of −1, it has 4 O at 1.92 to 2.05 Å, where Zn had 4 O at 1.94 to 2.02 Å.", "With self-interaction taken out, the study in r²SCAN traps a hole 0.88 eV from the valence-band top, at a charge of 0. Methods can differ by half an eV or more on such a carrier, even on one structure.", "These further numbers aren't settled. A state at a charge of 0 isn't counted, since a carrier is bound less than in r²SCAN with its self-interaction taken out. If it is counted, then by HSE06's own states, at 0 and −1, (0/−1) lies 0.55 eV above the valence-band top.", "No starting structure put a second hole into the first one's distortion, so a state with two may lie lower than any here, which would deepen its level or add one.", "HSE06 often makes so wide a gap too narrow, by a few tenths of an eV or, in the widest, by over 2 eV, so levels may lie further from one edge or both than is given, and one just inside the true gap may be missed."]}, "run_times": {"this_property": ["Our DFT code, r²SCAN single point (29 atoms, 40 k-points): 28 s on 4 vCPUs (AMD EPYC).", "Our DFT code, HSE06 single point with band energies (29 atoms, 40 k-points, bands at 2 k-points): 4.3 min on 32 vCPUs (AMD EPYC).", "Our DFT code, r²SCAN single point with band energies (29 atoms, 60 k-points, bands at 4 k-points): 11 s on 16 vCPUs (AMD EPYC).", "Our DFT code, r²SCAN DFPT Γ-point phonons, permittivity and Born charges with their ground state (29 atoms, 40 k-points, further k-points of its own for the field's response): 3.1 min on 16 vCPUs (AMD EPYC).", "pydefect, finite-size charge corrections, 16 runs: 2 to 5 s each on 4 vCPUs, summing to 39 s.", "Its runs, timed or not, include those on the perfect crystal, and the semilocal search for the defect's structures."]}}